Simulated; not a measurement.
{"formula": "V2CrCoIr2Al2", "space_group": "P-4m2", "property": "magnetic ground state among collinear orders", "method": {"name": "r²SCAN", "program": "dft", "known_error": "On metals of V to Ni other than oxides and halides in our tests, it told rightly whether a magnet has a net moment or is an antiferromagnet in 82 of 96, made strong magnets' net moments 14% too large on average, and gave moments to 13 of 22 that have no magnetic order. Its competing phases and elements may have used any of our builds. Put on one zero, their energies agreed within 0.13 meV per atom in nine of ten, but about one magnetic run in fifty ended in another state."}, "notes": ["The moments are spins alone, and a site's is that within a sphere whose radius is about 0.4 of its atom's shortest bond.", "A label such as Ir1 counts that element's sites, in the structure's order.", "The values with spin–orbit coupling rest on a further run, with no atom moved and the spins started along c. All the others leave it out.", "The polarisation is averaged over about 0.1 eV.", "r²SCAN puts the magnetic metals Cr, Fe and Co too low in energy beside many of their compounds, so one that has been made can seem unstable, most of all where that element is among its competing phases.", "r²SCAN can give a metal moments that are too large, or that the real one lacks, and can choose the wrong order."], "caution": "Some of these results are doubtful; see the notes after them.", "structure": {"cell": {"a": 4.191, "c": 5.963}, "sites": [["V", "2g", 0, 0.5, 0.2452], ["Cr", "1a", 0, 0, 0], ["Co", "1c", 0.5, 0.5, 0.5], ["Ir", "1b", 0.5, 0.5, 0], ["Ir", "1d", 0, 0, 0.5], ["Al", "2g", 0, 0.5, 0.7397]], "relaxed_in": "r²SCAN", "starting_structure": "a calculated one from the Open Quantum Materials Database"}, "values": {"magnetic_order": "ferrimagnetic", "kind_of_order_is_decided_in_this_method": true, "net_moment_μB_per_formula_unit": 1.0, "magnetisation_T": 0.11, "site_moments_μB": {"V": 0.78, "Cr": -1.84, "Co": 1.51, "Ir1": -0.08, "Ir2": 0.04}, "spin_polarisation_at_fermi_level_percent": 100, "whole_band_gap_of_the_insulating_spin_eV": 0.56, "with_spin_orbit": {"sizes_of_spin_moments_μB": {"V": 0.78, "Cr": 1.84, "Co": 1.51}, "net_spin_moment_μB_per_formula_unit": 1.01}, "without_it_on_the_same_k_points": {"sizes_of_spin_moments_μB": {"V": 0.79, "Cr": 1.85, "Co": 1.51}, "net_spin_moment_μB_per_formula_unit": 1.0}, "list_of_orders": [{"order": "the ground state's order (spins opposed in all of the Cr–V pairs at 2.56 Å, none of the Co–V pairs at 2.59 Å, none of the Cr–Cr pairs at 4.19 Å and none at 5.96 Å)", "energy_meV_per_magnetic_atom": 0}, {"order": "spins opposed in all of the Cr–V pairs at 2.56 Å, half of the Co–V pairs at 2.59 Å, none of the Cr–Cr pairs at 4.19 Å and all at 5.96 Å", "energy_meV_per_magnetic_atom": 51}, {"order": "spins opposed in all of the Cr–Cr pairs at 4.19 Å and none at 5.96 Å (no moment on V and 0.8 μB on Cr)", "energy_meV_per_magnetic_atom": 58}]}, "ground_state": {"method": "r²SCAN", "program": "dft", "energy_above_hull_meV_per_atom": 13}, "notes_on_the_results": {"notes": ["By their coarse meshes of k-points, the list's energies can be several meV off.", "Spins are opposed in all of the Cr–V pairs at 2.56 Å and in none of the Co–V pairs at 2.59 Å.", "This is the lowest state found from 17 collinear starts. The list's distances and energies, per V or Cr or Co atom, are from rougher runs with fewer k-points, on the structure relaxed from parallel spins. Some spins of a parallel start turned over by themselves, so there is no relaxed parallel state to compare with. The list leaves out further states, from +65 up.", "It is a half-metal, with its gap in the minority spin."]}}